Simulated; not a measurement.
{"step": "Al(CH3)2ClI* + TaI4* → Ta(CH3)I4* + Al(CH3)ClI*", "face": "Al₃Ta(110)", "about": "Part of a network of reactions for the thermal atomic layer deposition of Al3Ta on itself. The slab was cut from the crystal at rev-vdW-DF2's lattice (a = 3.846, c = 8.550 Å), and is 8.1 Å thick, with its lowest 57% of atoms held and Al outermost. In rev-vdW-DF2 it had the lowest surface energy of 23 endings of 9 low-index faces that aren't polar, each in its smallest cell, at chemical potentials midway between those of the film's equilibria with its two neighbouring solids. In rev-vdW-DF2's tests of this slab with Cl, CO and an adatom, a finer k-mesh than the energies' moved an energy of adsorption by up to 0.01 eV (0.7%), a wider cell (where the site was the same) by 0.01 eV (0.6%), and more held layers by 0.04 eV (2.3%), where the percentages are of those energies' mean size.", "method": "Plane-wave PAW DFT in our DFT code. rev-vdW-DF2 made the structures and vibrations, from starts that learned potentials proposed, and r²SCAN+rVV10, optB88-vdW and RPBE are single points on those structures. optB88-vdW is close kin to rev-vdW-DF2, so their agreement shows little, and RPBE has no dispersion, so it binds large fragments too weakly. A star marks what is adsorbed. Each fragment is alone in its cell on a clean face, where a film that grows is crowded and rough. Energies are electronic, with no zero-point energy unless they say so. The slab is Al88Ta24, with its lowest 64 atoms held, in a cell of 1.86 nm² by 27.5 Å, with a dipole correction. Its k-mesh is 2×2 shifted for structures and 3×3 shifted for energies, which are extrapolated from a Gaussian smearing of 0.2 eV. Each energy had a search for lower electronic states. rev-vdW-DF2's also tested for a magnet, and the other methods have spin only where it found one. Wavenumbers are with the slab held still, so by the reduced mass the stretch of a bond to one of its atoms is too low, by up to about half where that atom is much the lighter. Reactants and products are each at their lowest found, and apart, from runs that aren't among those timed here. Atoms count as bonded within 1.22 times the sum of their covalent radii plus 0.1 Å, and hollows of different stacking aren't told apart.", "search": "The learned potential PET-MAD began 36 scans and 80 guesses with the bonds half made, and refined the lowest, which it also tried at 24 other places. Another learned potential climbed from 32 copies of the lowest tops. DFT tried 1 of the lowest paths, and a lower one may exist. Moves between sites and conformers are taken to be faster than the step. One calculator jumped between all these structures, which is the likely cause of any warning on its trajectory's energy.", "known_errors": ["Against 15 barriers of small molecules on Ru, Rh, Ir and NiAl, derived from measurements (three are those of functionals that match molecular beams, one of them RPBE), the mean absolute error was 0.41 eV (46% of the mean size) in rev-vdW-DF2, 0.50 (55%) in r²SCAN+rVV10, 0.35 (39%) in optB88-vdW and 0.16 (18%) in RPBE. On average rev-vdW-DF2 put the 7 from the gas 0.56 eV (77%) too low, the 5 splittings on the surface 0.29 eV (31%) too low and the 3 recombinations 0.28 eV (22%) too high. In rev-vdW-DF2, 29 differences between them of over 0.2 eV (0.87 on average) were 58% off, and 86% had the right sign. So rev-vdW-DF2 missed our pass mark (0.2 eV and 25%, with differences under 50% off and 85% right in sign). RPBE met it. Trends between faces are barely tested. No measured case had a halogen, a precursor or a large ligand, or was on Mo or a silicide.", "In all 26 whole reactions that were checked against tabulated enthalpies (of metal halides, carbonyls and RuO₄), all four methods put the way from the gaseous precursor to the film too far uphill, by a mean 1.6 to 1.9 eV a molecule (47% to 57% of the mean size). Their spread doesn't show this error, and how it's shared among the steps is unknown.", "A random 162 steps were searched again on PET-MAD alone, about three times as hard and from another seed. In rev-vdW-DF2 its top was over 0.1 eV lower (about 14% of a typical barrier) in 24, and that much higher in 11. Only 10 of the lower ones were converged saddles that lead to the products, and those were at most 0.5 eV lower.", "As a test of the program alone, VASP made r²SCAN+rVV10 single points on the same structures for 1099 steps of smaller fragments without spin. Its barriers differed from our DFT code's by a mean 0.004 eV (0.6% of their mean size), and by at most 0.03."], "outcome": "On the lowest proposed path DFT couldn't converge this step's saddle, so the barrier is only an estimate, which may be too high or too low. The top is no stationary point: DFT relaxed it with its reacting coordinates held where PET-MAD's path was highest, and with springs on any other bond within the adsorbate that was about to part. ", "reaction_energy_eV": {"rev-vdW-DF2": 0.61, "r²SCAN+rVV10": 0.35, "optB88-vdW": 0.69, "RPBE": 0.78, "range": "0.43 eV, 71% of their mean size (0.34 eV without RPBE)", "signs": "agree"}, "in_rev-vdW-DF2": {"apart": {"Al(CH3)2ClI*": "Cl to 1 Al; I to 1 Al", "TaI4*": "Ta to 4 Al and 1 Ta; I to 2 Al (×2); I to 1 Al (×2)", "Al(CH3)ClI*": "Al to 4 Al and 1 Ta; Cl to 1 Al; I to 1 Al", "Ta(CH3)I4*": "Ta to 3 Al; I to 2 Al (×2); I to 1 Al (×2)"}, "at_the_top": {"bonds_to_the_slab_Å": {"Al1–Al(s)": [2.9, 3.01], "Al1–Ta(s)": [2.96], "Cl10–Al(s)": [2.26], "I11–Al(s)": [2.82, 2.96], "Ta12–Al(s)": [2.88, 3.08, 3.09, 3.33], "Ta12–Ta(s)": [2.94], "I14–Al(s)": [3.0, 3.23], "I15–Al(s)": [2.85, 2.85], "I16–Al(s)": [2.73, 3.19]}, "own_bonds_Å": {"Al1–C2": 2.28, "Al1–C6": 1.98, "Al1–Cl10": 2.71, "Al1–I11": 3.13, "C2–Ta12": 2.48, "Ta12–I13": 2.96, "Ta12–I14": 3.0, "Ta12–I15": 2.95, "Ta12–I16": 2.97}, "bader_charge_e": -2.5, "bader_charges_e": {"Al1": 1.52, "C2": -0.73, "C6": -0.69, "Cl10": -0.84, "I11": -0.68, "Ta12": 1.0, "I13": -0.48, "I14": -0.54, "I15": -0.59, "I16": -0.57}, "work_function_eV": {"clean": 4.01, "with_it": 4.94}, "d_band_centre_of_the_bonded_atoms_when_clean_eV": 0.47, "largest_move_of_a_slab_atom_Å": 0.19, "wavenumbers_cm-1": "440i 22 25 29 35 37 47 56 59 69 70 72 82 86 89 93 103 104 109 111 130 139 140 143 159 185 237 254 265 290 314 500 607 650 696 802 811 1170 1195 1336 1388 1397 2892 2922 2998 3011 3096 3158"}}, "notes": ["Whatever has over nine atoms other than H is in a wider cell than the rest. Each energy is taken against its own cell's clean slab."], "run_times": ["a search for a fragment's poses with the learned potential PET-MAD (123 atoms): 1,104 s on 16 vCPUs (AMD EPYC).", "a search for a step's saddles with the learned potential PET-MAD (128 atoms): 4,940 s on 16 vCPUs (AMD EPYC).", "rev-vdW-DF2 search for a saddle and its ends in our DFT code, with the learned potential PET-MAD choosing the steps, 2 runs (128 atoms): 1,135 to 5,391 s each on 16 vCPUs (AMD EPYC).", "rev-vdW-DF2 relaxation of a slab in our DFT code (112 atoms): 74 s on 16 vCPUs (AMD EPYC).", "rev-vdW-DF2 single point on a slab in our DFT code, with a search for lower electronic states, 2 runs (112 atoms): 42 to 577 s each on 16 vCPUs (AMD EPYC).", "r²SCAN+rVV10 single point on a slab in our DFT code, with a search for lower electronic states, 2 runs (112 to 128 atoms): 257 to 445 s each on 16 vCPUs (AMD EPYC).", "optB88-vdW single point on a slab in our DFT code, with a search for lower electronic states, 2 runs (112 to 128 atoms): 103 to 123 s each on 16 vCPUs (AMD EPYC).", "RPBE single point on a slab in our DFT code, with a search for lower electronic states, 2 runs (112 to 128 atoms): 89 to 165 s each on 16 vCPUs (Intel Xeon).", "searches for saddles and their ends with a learned potential, and not DFT (128 atoms): 74 s on one shared H100.", "rev-vdW-DF2 single point on a slab in our DFT code, with a search for lower electronic states (128 atoms): 328 s on 32 vCPUs (AMD EPYC).", "rev-vdW-DF2 force constants of an adsorbate by finite differences in our DFT code, 3 runs (128 atoms): 1,585 to 6,484 s each on 16 vCPUs (AMD EPYC, Intel Xeon)."]}